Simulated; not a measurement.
{"formula": "Sr3Cu2Fe2O5Se2", "space_group": "I4/mmm", "property": "effective masses", "method": {"name": "r²SCAN without spin–orbit coupling or phonons, as the bare bands' conductivity masses, averaged over each edge's carriers at 300 K", "program": "The DFT code and BoltzTraP2 26.3.1", "known_error": "We have no test on magnets or on bands as narrow as its electrons', whose masses depend strongly on the functional, and whose real carriers often hop as small polarons."}, "notes": ["A carrier's mass is the harmonic mean over directions.", "The distance to the next band is the least at one k-point, among the states within 0.1 eV of the edge.", "The masses are averaged over magnetic domains.", "The moments are held in their order, which a real crystal may have lost at 300 K. Another order, even of nearly the same energy, can halve or double a heavy mass.", "Values are capped at 50 mₑ. A heavier mass is only rough, and the interpolation's noise can make it far too light.", "The remaining notes are on the crystal's structure and ground state.", "r²SCAN can choose the wrong magnetic order, or give one to a crystal that really has none."], "caution": "Some of these results are doubtful; see the notes after them.", "values": {"electron_mass_mₑ": 21, "electron_masses_by_direction_mₑ": {"in the ab plane": 15, "along c": "over 50"}, "electron_density_of_states_mass_mₑ": 27, "effective_density_of_conduction_states_at_300_K_per_cm3": 3.5e+21, "distance_to_the_next_conduction_band_of_its_spin_eV": 0.0, "hole_mass_mₑ": 1.0, "hole_masses_by_direction_mₑ": {"in the ab plane": 0.7, "along c": "over 50"}, "hole_density_of_states_mass_mₑ": 3.5, "effective_density_of_valence_states_at_300_K_per_cm3": 1.7e+20, "distance_to_the_next_valence_band_of_its_spin_eV": 0.0}, "structure": {"cell": {"a": 3.943, "c": 27.144}, "sites": [["Sr", "2a", 0, 0, 0], ["Sr", "4e", 0, 0, 0.1367], ["Cu", "4d", 0, 0.5, 0.25], ["Fe", "4e", 0, 0, 0.4311], ["O", "2b", 0, 0, 0.5], ["O", "8g", 0, 0.5, 0.0783], ["Se", "4e", 0, 0, 0.3064]], "relaxed_in": "r²SCAN", "starting_structure": "a calculated one from the Materials Project"}, "ground_state": {"method": "r²SCAN", "program": "dft", "energy_above_hull_meV_per_atom": 0, "magnetic_order": "antiferromagnetic"}, "notes_on_the_results": {"notes": ["Electrons: 14.7 mₑ in the ab plane and 280 along c, with a harmonic mean of 21.5. Their density-of-states mass, with all bands and valleys, is 26.7 mₑ. At the edge's own wavevector, the next band of its spin lies 0.03 eV higher. Among the states within 0.1 eV of the edge, that vertical distance falls to zero.", "Holes: 0.70 mₑ in the ab plane and over 1100 along c, with a harmonic mean of 1.05. Their density-of-states mass, with all bands and valleys, is 3.53 mₑ. Two bands of one spin meet at the edge.", "The gap of these bands, 0.60 eV, is well under HSE06's, 1.97, but HSE06 can overstate the gaps of such compounds, so either may be the nearer.", "The magnetic cell is twice as large as the crystal's primitive cell. That folds the bands, so the next band can be the same one, brought from another wavevector.", "The remaining notes are on the crystal's structure and ground state.", "Without a U, the gap in r²SCAN of a compound with moments on an open d shell can be several times too narrow."]}, "run_times": {"this_property": ["r²SCAN single point with band energies, 7 runs (28 atoms, 100 k-points, spin-polarised): from 41 s (bands at 2 k-points) to 3.8 min (bands at 320 k-points) on 16 vCPUs, summing to 18 min.", "BoltzTraP2, band interpolation and Boltzmann transport (28 atoms, 18 bands, 694 irreducible k-points): 17 s on 4 vCPUs (Intel Xeon).", "Together these used 4.8 vCPU-hours."]}}